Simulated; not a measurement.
{"formula": "BaZrWN4", "space_group": "P2_1/m", "property": "elastic stiffness", "method": {"name": "r²SCAN, from the stresses under strains of about 1% with the atoms relaxed, at 0 K", "program": "dft", "known_error": "In our tests of r²SCAN on semiconductors and insulators without moments, the bulk modulus was typically 6% from the measured one (167 crystals), and the shear modulus 4%, mostly too high (57)."}, "notes": ["The constants are the independent ones, in Voigt's notation, with x along a and y in the plane of a and b.", "The first three moduli are a polycrystal's, as Hill's means of Reuss's and Voigt's bounds, and they give the sound speeds and the Debye temperature. The hydrostatic bulk modulus is a single crystal's, in the limit of zero pressure. The minimum conductivity is Cahill's estimate of what vibrations alone would carry in the same solid fully disordered, at high temperature, and isn't the crystal's.", "An elastically stable crystal can still have unstable vibrations.", "The values leave out spin–orbit coupling.", "The remaining notes are on the crystal's structure and ground state.", "The gap in r²SCAN is typically 20 to 30% too narrow, by our tests."], "caution": "Some of these results are doubtful; see the notes after them.", "structure": {"cell": {"a": 5.772, "b": 5.906, "c": 7.399, "beta": 108.72}, "sites": [["Ba", "2e", 0.2191, 0.25, 0.4386], ["Zr", "2e", 0.3191, 0.25, 0.9673], ["W", "2e", 0.7728, 0.25, 0.8462], ["N", "2e", 0.001, 0.25, 0.077], ["N", "2e", 0.9729, 0.25, 0.6933], ["N", "4f", 0.4559, 0.5122, 0.177]], "relaxed_in": "r²SCAN", "starting_structure": "a calculated one from the Alexandria database"}, "values": {"bulk_modulus_GPa": 75.1, "shear_modulus_GPa": 19.8, "young_modulus_GPa": 54.7, "poisson_ratio": 0.38, "elastically_stable": true, "elastic_constants_GPa": {"C11": 197, "C12": 31.9, "C13": 49.0, "C22": 116, "C23": 38.4, "C33": 166, "C44": 10.1, "C55": 26.8, "C66": 13.5, "C15": -21.1, "C25": -5.1, "C35": -13.4, "C46": -10.3}, "density_g_per_cm3": 6.51, "hydrostatic_bulk_modulus_GPa": 70.5, "bulk_modulus_bounds_GPa": [70.5, 79.7], "shear_modulus_bounds_GPa": [5.6, 34.0], "universal_anisotropy_index": 25, "bulk_over_shear_modulus": 3.79, "young_moduli_along_x_y_z_GPa": [168, 105, 143], "linear_compressibilities_along_x_y_z_per_TPa": [3.69, 6.57, 3.92], "longitudinal_sound_speed_km_per_s": 3.95, "transverse_sound_speed_km_per_s": 1.75, "mean_sound_speed_km_per_s": 1.97, "debye_temperature_K": 228, "minimum_lattice_thermal_conductivity_W_per_m_K": 0.62}, "ground_state": {"method": "r²SCAN", "program": "dft", "energy_above_hull_meV_per_atom": 52, "magnetic_order": "none"}, "notes_on_the_results": {"notes": ["The crystal is so anisotropic that its polycrystal's shear modulus, and what follows from that, is only a rough guide. The stiffness against a strain in the proportions ε₄ = 1, ε₆ = 0.8 is so near zero that a small error could make the crystal unstable.", "With so soft a strain, the shear modulus, and all that follows from that, is rough."]}, "run_times": {"this_property": ["r²SCAN relaxation in a fixed cell for the elastic constants, 9 runs (14 atoms, 72 k-points): from 9 s to 17 s (both of those: 6 steps) on 16 vCPUs (AMD EPYC), summing to 2.0 min."]}}